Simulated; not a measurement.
{"formula": "SrTiSiO5", "space_group": "C2/c", "property": "a calculation that gave no result", "of": {"calculation": "the study of a defect", "settings": {"put": "Yb", "on": "Sr", "light": true}}, "method": {"name": "the study of a defect, for the crystal as relaxed in r²SCAN", "program": "VASP 6.6.1"}, "notes": ["The remaining notes are on the crystal's structure and ground state.", "In a wide-gap oxide of Ti, V, Nb, Ta, Mo or W, the gap in r²SCAN is typically 0 to 15% below the measured edge of absorption, by our tests."], "structure": {"cell": {"a": 6.701, "b": 8.917, "c": 7.115, "beta": 113.64}, "sites": [["Sr", "4e", 0, 0.3314, 0.25], ["Ti", "4a", 0, 0, 0], ["Si", "4e", 0, 0.6858, 0.25], ["O", "4e", 0, 0.0611, 0.25], ["O", "8f", 0.0929, 0.2091, 0.6133], ["O", "8f", 0.1892, 0.4262, 0.9047]], "relaxed_in": "r²SCAN", "starting_structure": "a calculated one from the Alexandria database"}, "ground_state": {"method": "r²SCAN", "program": "our DFT code", "energy_above_hull_meV_per_atom": 4, "magnetic_order": "none"}, "notes_on_the_results": {"notes": ["Its levels aren't settled, since at a charge of +2, 0 and −2 a run didn't finish or didn't settle."]}, "run_times": {"this_calculation": ["Our DFT code, r²SCAN single point (16 atoms, 48 k-points): 9 s on 4 vCPUs (AMD EPYC).", "Our DFT code, HSE06 single point with band energies (16 atoms, 30 k-points, bands at 5 k-points): 71 s on 16 vCPUs (AMD EPYC).", "Our DFT code, r²SCAN single point with band energies (16 atoms, 120 k-points, bands at 4 k-points): 14 s on 4 vCPUs (AMD EPYC).", "Our DFT code, r²SCAN DFPT Γ-point phonons, permittivity and Born charges with their ground state (16 atoms, 48 k-points, further k-points of its own for the field's response): 31 s on 16 vCPUs (AMD EPYC).", "Our DFT code, r²SCAN DFPT Γ-point phonons with their ground state (16 atoms, 192 k-points): 63 s on 16 vCPUs (AMD EPYC).", "pydefect, finite-size charge corrections: 3 s on 4 vCPUs (Intel Xeon)."]}}